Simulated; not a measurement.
{"formula": "ThMgPd2Ge2", "space_group": "P-3m1", "property": "Bader charges", "method": {"name": "r²SCAN, with Bader's analysis of the density", "program": "our DFT code", "known_error": "In our tests on over 100 crystals, our DFT code's and VASP's mean charges of an element differed by 0.01 e in the median, and by about 0.3 e at most, in perchlorates, where our DFT code's match a calculation with all the electrons."}, "notes": ["A Bader charge is not an oxidation state: in a salt it's usually smaller, and in an alloy it also counts how the atoms share the space.", "Our own script averages the atoms' charges, and gives any maximum of the density on a bond between two like atoms of a non-metal or metalloid to those atoms.", "Electrons between the atoms, as in an electride, count as an atom's unless the density has a maximum there.", "The values leave out spin–orbit coupling."], "values": {"mean_charges_e": {"Th": 1.82, "Mg": 1.62, "Pd": -1.06, "Ge": -0.66}, "mean_basin_volumes_Å3": {"Th": 23.1, "Mg": 5.5, "Pd": 21.9, "Ge": 20.5}}, "structure": {"cell": {"a": 4.337, "c": 6.96}, "sites": [["Th", "1a", 0, 0, 0], ["Mg", "1b", 0, 0, 0.5], ["Pd", "2d", "1/3", "2/3", 0.3242], ["Ge", "2d", "1/3", "2/3", 0.7301]], "relaxed_in": "r²SCAN", "starting_structure": "a calculated one from the Alexandria database"}, "ground_state": {"method": "r²SCAN", "program": "our DFT code", "energy_above_hull_meV_per_atom": 0, "magnetic_order": "none"}, "run_times": {"this_property": ["Our DFT code, r²SCAN single point with Bader charges (6 atoms, 972 k-points): 9 s on 4 vCPUs (AMD EPYC)."]}}